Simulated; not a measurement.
{"material": "amorphous In₆₂Sn₂₄W₁₄ oxide", "nominal_atomic_percent": {"In": 21.91, "O": 64.66, "Sn": 8.48, "W": 4.95}, "how_its_cells_were_made": "The learned potential PET-MAD-S 1.6 cooled 6 melts of about 100 atoms (starting temperature 3500 to 4400 K) at 78 to 240 K/ps, with its pressure corrected to DFT's, to 45% of their starting temperature, and then to 300 K in a few ps. VASP, in r²SCAN+rVV10 without spin, then relaxed each glass's atoms and volume at 0 K. Springs kept the hot anions from pairing. So fast a quench leaves more disorder than a real glass has, and the composition may really crystallise or unmix.", "cell": "Number 6 of 6. One cell's values scatter about the glass's.", "atoms_in_the_cell": {"In": 22, "O": 66, "Sn": 9, "W": 5}, "structure": {"method": "A learned potential's quench, last relaxed in r²SCAN+rVV10 by our DFT code.", "cubic_cell_side_angstrom": 11.099, "positions_angstrom": {"In": [[2.22, 8.48, 7.14], [8.41, 9.23, 7.01], [6.07, 4.02, 9.22], [0.95, 3.37, 7.43], [6.32, 0.67, 10.68], [0.74, 2.61, 4.19], [4.18, 1.64, 8.44], [8.27, 5.4, 0.47], [3.25, 10.13, 10.46], [6.16, 0.63, 4.78], [0.37, 4.51, 0.9], [3.77, 3.59, 5.76], [4.63, 7.07, 4.49], [3.35, 1.01, 2.45], [9.37, 2.06, 10.01], [9.12, 4.96, 3.45], [6.95, 3.72, 6.1], [1.53, 5.72, 4.11], [8.88, 5.33, 8.36], [5.17, 6.86, 0.98], [10.82, 10.25, 4.6], [5.54, 9.78, 2.04]], "O": [[4.6, 10.88, 3.58], [1.12, 0.54, 4.06], [1.47, 4.08, 2.7], [8.96, 7.1, 6.86], [2.21, 3.53, 0.23], [0.15, 2.81, 9.25], [10.45, 2.67, 0.73], [1.36, 7.16, 5.62], [3.55, 5.51, 3.5], [8.2, 6.96, 2.73], [0.59, 9.26, 2.72], [4.76, 5.73, 9.31], [8.39, 1.17, 8.49], [3.39, 5.81, 0.34], [1.55, 10.03, 5.98], [6.88, 5.34, 7.67], [0.94, 5.65, 10.28], [8.14, 4.07, 9.93], [7.67, 1.77, 5.6], [7.03, 1.56, 2.91], [4.28, 8.14, 6.39], [5.69, 7.83, 2.83], [2.56, 6.86, 8.53], [6.34, 8.22, 8.2], [11.06, 2.05, 6.16], [10.51, 5.88, 4.74], [1.51, 9.33, 0.41], [9.88, 0.17, 2.57], [9.9, 2.98, 3.55], [7.3, 9.83, 3.25], [9.55, 8.99, 0.58], [4.41, 0.22, 6.35], [6.99, 7.0, 0.1], [5.28, 2.43, 10.16], [2.63, 2.03, 7.0], [10.87, 0.37, 10.5], [2.65, 0.89, 9.69], [4.45, 2.69, 2.05], [5.25, 3.16, 7.41], [5.45, 11.1, 8.94], [5.46, 4.93, 1.7], [4.58, 0.01, 0.74], [1.62, 0.78, 1.34], [8.13, 1.19, 0.36], [0.1, 8.2, 7.46], [2.66, 4.09, 8.63], [9.65, 10.74, 6.26], [9.97, 5.61, 1.61], [1.44, 6.69, 2.03], [6.76, 7.47, 5.18], [11.02, 5.4, 7.58], [5.43, 2.86, 4.72], [8.9, 3.68, 7.04], [9.02, 6.84, 9.91], [3.74, 8.48, 0.96], [9.36, 8.6, 4.71], [3.46, 9.4, 8.55], [2.94, 2.11, 4.3], [4.61, 5.56, 6.02], [8.6, 9.4, 9.09], [6.74, 10.11, 6.16], [7.25, 4.68, 4.26], [3.02, 8.37, 3.53], [7.93, 3.77, 1.79], [1.7, 4.18, 5.57], [6.84, 9.53, 0.15]], "Sn": [[8.9, 1.89, 2.12], [2.57, 0.55, 5.58], [5.32, 6.63, 7.57], [9.22, 1.59, 6.76], [6.22, 3.45, 2.92], [1.23, 1.82, 10.7], [3.41, 4.33, 1.79], [5.21, 9.77, 7.45], [11.02, 10.49, 1.12]], "W": [[8.25, 8.49, 10.56], [10.74, 6.78, 6.45], [7.75, 8.2, 3.89], [2.07, 8.33, 2.03], [2.62, 5.53, 9.68]]}}, "density": {"method": "The volume that VASP's r²SCAN+rVV10 gave after the learned potential's quench.", "known_error": "It was 4% from the measured density (root mean square) in 45 oxide glasses and dense films.", "g_per_cm3": 6.76}, "thermal_conductivity": {"method": "Calculated by the harmonic theory of Allen and Feldman, in r²SCAN+rVV10 without spin, by our plane-wave PAW DFT code. That relaxed the cell's atoms again at its volume, to 0.003 eV/Å, and found its force constants by perturbation theory, at 500 eV and Γ. They were interpolated to 4×4×4 wavevectors, with the long-ranged forces of the Born charges. A mode's diffusivity sums its couplings to the others by the heat flux, and we gave that sum's delta function a Gaussian's standard deviation of 1 meV, which is four spacings of the lower half of the modes. The modes have Bose–Einstein statistics, and the structure is frozen at every temperature. Anharmonicity, the long free paths of sound waves, any electrons' heat and a film's interfaces are left out.", "known_error": "It usually reads low, and it failed its check on films. For about 55 bulk oxide glasses at room temperature, it gave a median 0.8 of the measured value, and 0.65 to 1.1 for eight in ten. About a quarter of those were measured as diffusivities, which we multiplied by our own heat capacities. For 19 oxide and nitride films the median was 0.8 too, but that range was 0.5 to 1.6, and it predicted the changes between one laboratory's films no better than assuming none. In–Zn and In–Ga–Zn oxides read 0.45 to 0.75, and no oxide of Hf or Zr could be checked. Other temperatures are nearly unchecked, and the cold values can be much lower still, as Si₃N₄'s was at 100 K.", "cautions": ["Some of these results are doubtful; see the notes after them."], "at_300_k_w_per_m_k": 0.711, "along_x_y_and_z_at_300_k_w_per_m_k": [0.743, 0.719, 0.67], "by_temperature_w_per_m_k": {"100 K": 0.409, "150 K": 0.528, "200 K": 0.611, "250 K": 0.67, "300 K": 0.711, "400 K": 0.762, "500 K": 0.79, "600 K": 0.806}, "notes_on_the_results": {"cautions": ["In this cell, some interpolated modes away from Γ are imaginary, and are left out."]}}, "dielectric_response": {"method": "Perturbation theory in r²SCAN+rVV10 by our DFT code, on a shifted 2×2×2 mesh, with the ions' part from the harmonic modes at Γ. One soft mode can dominate that part in a cell.", "known_error": "These weren't themselves checked against measurements. In 356 oxide cells both constants were a median 2% above those of a method in VASP, whose static constant erred by about 25% against measured oxides. That one was 1.6 to 1.8 times too high for five of nine films with much La or Zr, and only 0.4 to 0.6 of the four highest measured constants, those of Nb₂O₅, SrTa₂O₆, LaLuO₃ and a bismuth borate.", "electronic_dielectric_constant": 4.22, "static_dielectric_constant": 14.7, "mean_born_charges_e": {"In": 3.39, "O": -2.07, "Sn": 4.03, "W": 5.17}}, "notes_on_the_results": {"remarks": ["1 of the 6 melts showed Bragg peaks at first, and ended amorphous only when cooled again, faster."]}, "run_times": ["r²SCAN+rVV10 relaxation, perturbation theory with a field and Allen–Feldman sums in our DFT code (102 atoms): 671 s on 16 vCPUs (AMD EPYC)."]}